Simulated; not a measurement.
{"formula": "CrPaSb2O8", "space_group": "Cmmm", "property": "relaxed structure and formation energy", "method": {"name": "r²SCAN+U (U = 1 eV on Cr)", "program": "dft", "known_error": "On oxides and halides with a U in our tests, it missed measured formation enthalpies by 0.03 eV per atom and volumes by 1% on average."}, "notes": ["A learned potential took the relaxation's first steps, and DFT finished it. No distortion of lower symmetry was looked for, except any that an order of spins or orbitals brings, so the crystal may be unstable against one.", "The values with spin–orbit coupling rest on a further run, with no atom moved and the spins started along c. All the others leave it out. With Pa to Cm we haven't tested the coupling's effect on the formation energy against measurement, and it can differ much between functionals and between programs.", "The hull is built from a list of measured and predicted phases of these elements, in the same method. Most of those were relaxed by a learned potential and then loosely by DFT, which in a few left the potential's cell as it was.", "The energies of the metals with a U, and of O₂, F₂ and Cl₂, each have a shift that is fitted to measured formation enthalpies.", "The states at the Fermi level are averaged over about 0.1 eV.", "A label such as O1 counts that element's sites, in the structure's order.", "Our list of phases has no other structure of this formula, so none was compared.", "Few compounds of Pa have been made, so a missing competing phase is likelier than usual.", "Protactinium has no stable isotope, so this crystal is radioactive.", "r²SCAN+U can choose the wrong magnetic order, or give one to a crystal that really has none."], "caution": "Some of these results are doubtful; see the notes after them.", "structure": {"cell": {"a": 6.846, "b": 6.901, "c": 6.64}, "sites": [["Cr", "2a", 0, 0, 0], ["Pa", "2d", 0, 0, 0.5], ["Sb", "4l", 0, 0.5, 0.2336], ["O", "4i", 0, 0.2985, 0], ["O", "4j", 0, 0.3207, 0.5], ["O", "8o", 0.1899, 0, 0.2377]], "relaxed_in": "r²SCAN+U (U = 1 eV on Cr)", "before_relaxation": {"source": "a calculated one from the Alexandria database", "space_group": "Cmmm", "cell": {"a": 6.949, "b": 7.014, "c": 6.665}, "sites": [["Cr", "2a", 0, 0, 0], ["Pa", "2d", 0, 0, 0.5], ["Sb", "4l", 0, 0.5, 0.2355], ["O", "4i", 0, 0.2997, 0], ["O", "4j", 0, 0.3192, 0.5], ["O", "8o", 0.1901, 0, 0.2414]]}}, "values": {"formation_energy_eV_per_atom": -2.258, "energy_above_hull_meV_per_atom": 205, "band_gap_eV": 0.0, "states_at_fermi_level_per_eV_per_atom": 0.09, "unenhanced_sommerfeld_coefficient_mJ_per_K2_per_mol_of_atoms": 0.21, "density_g_per_cm3": 6.93, "volume_Å3_per_atom": 13.07, "magnetic_order": "antiferromagnetic", "kind_of_order_is_decided_in_this_method": true, "net_moment_μB_per_formula_unit": 0.0, "formation_energy_with_spin_orbit_eV_per_atom": -2.259, "band_gap_with_spin_orbit_eV": 0.0, "states_at_fermi_level_with_spin_orbit_per_eV_per_atom": 0.09, "dimensions_of_bonding": 3, "is_polar": false, "nearest_neighbours_Å": {"Cr–O": 2.04, "Sb–O": 2.08, "Pa–O": 2.17}, "neighbours": {"Cr": "6 O (4 at 2.04 and 2 at 2.06 Å) [CrO₆ octahedron, angles 79 to 101°]", "Pa": "6 O (4 at 2.17 and 2 at 2.21 Å) [PaO₆ octahedron, angles 73 to 107°]", "Sb": "6 O (2 at 2.08, 2 at 2.12 and 2 at 2.16 Å) [SbO₆ octahedron, angles 70 to 103°]", "O1": "1 Cr at 2.06 Å and 2 Sb at 2.08 Å", "O2": "2 Sb at 2.16 Å and 1 Pa at 2.21 Å", "O3": "1 Cr at 2.04 Å, 1 Sb at 2.12 Å and 1 Pa at 2.17 Å"}, "shortest_distances_of_other_pairs_Å": {"Sb–Sb": 3.1, "Cr–Pa": 3.32, "Cr–Sb": 3.76, "Pa–Sb": 3.85}, "lowest_mixture_of_other_formulas": [{"formula": "CrSbO4", "space_group": "I4_1md", "share_of_atoms": 0.5, "formation_energy_eV_per_atom": -1.996, "structure_is_by_analogy": true}, {"formula": "Pa2O5", "space_group": "R-3m", "share_of_atoms": 0.292, "formation_energy_eV_per_atom": -3.954, "structure_is_from": "our own calculations"}, {"formula": "Sb2O3", "space_group": "Fd-3m", "share_of_atoms": 0.208, "formation_energy_eV_per_atom": -1.495, "structure_is_from": "the Materials Project"}], "energy_above_that_mixture_meV_per_atom": 205}, "notes_on_the_results": {"notes": ["Through its 6 O, Cr shares edges with 2 Pa, and corners with 8 Sb. Through its 6 O, Pa shares edges with 2 Cr, and corners with 8 Sb. Through its 6 O, Sb shares edges with 2 Sb, and corners with 4 Cr and 4 Pa.", "The formation energy is relative to Cr's fitted energy, tetragonal Pa, rhombohedral Sb and O₂'s fitted energy.", "Occupations of the d shells' natural orbitals, out of 1 for each spin, with U = 1 eV on Cr: Cr, majority 0.98 × 3, 0.34, 0.31 and minority 0.21 × 2, 0.08 × 2, 0.07.", "The electrons with a U may settle in several states, and this is the lowest that a search found in this cell.", "It has no gap, as the valence and conduction bands overlap, by at least 0.32 eV.", "With spin–orbit coupling it has no gap, as the valence and conduction bands overlap by at least 0.32 eV. Without it there is none, as they overlap by at least 0.32 eV. The two overlaps come from different k-points, so a change in them needn't all be the coupling's.", "The crystal comes out as a metal with its U, which suits insulators: a U favours moments, and an order of charges or orbitals that would open a gap can be missed."]}, "run_times": {"relaxation_and_ground_state": ["The learned potential PET-OMat, first guess at the structure, which DFT may not use (12 atoms): 8 s on 4 vCPUs (AMD EPYC).", "r²SCAN+U single point, 9 runs: from 18 s (12 atoms, 108 k-points, light settings) to 75 s (24 atoms, 54 k-points, spin-polarised, light settings) on 4 vCPUs (Intel Xeon), summing to 5.9 min.", "r²SCAN+U single point, 7 runs (spin-polarised): from 14 s (24 atoms, 72 k-points, light settings) to 55 s (24 atoms, 288 k-points) on 16 vCPUs, summing to 3.0 min.", "r²SCAN+U search for the lowest filling of the orbitals, 2 runs (3×3×3 k-mesh, spin-polarised, light settings): 19 s (24 atoms) and 20 s (12 atoms) on 4 vCPUs (Intel Xeon).", "r²SCAN+U relaxation (12 atoms, 256 k-points, spin-polarised, 8 steps): 2.1 min on 16 vCPUs (Intel Xeon).", "r²SCAN+U single point with band energies, 3 runs (24 atoms, 288 k-points, spin-polarised): from 26 s (bands at 13 k-points) to 96 s (bands at 143 k-points) on 16 vCPUs, summing to 3.0 min.", "r²SCAN+U single point with density of states (24 atoms, 54 k-points, 432-point k-mesh for the density of states, spin-polarised): 33 s on 16 vCPUs (Intel Xeon).", "r²SCAN+U+SOC single point with density of states (24 atoms, 54 k-points, 432-point k-mesh for the density of states): 12 min on 16 vCPUs (Intel Xeon).", "r²SCAN+U+SOC single point with band energies (24 atoms, 54 k-points, bands at 14 k-points): 2.1 min on 16 vCPUs (AMD EPYC).", "Together these used 6.6 vCPU-hours."]}}